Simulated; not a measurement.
{"material": "amorphous SiO₂/largely crystalline HfO₂ with an oxide layer of 75% U and 25% Yb", "family": "dipole layers between amorphous silica and largely crystalline hafnia", "design": {"dopant": "U", "codopant": "Yb", "share": 25}, "added_cations_1e14_per_cm2": {"U": 5.44, "Yb": 1.81}, "method": "Learned potentials made this structure. NEP89 quenched the two films, and PET-MAD relaxed them, and then, with every mass set to 25 u, melted the middle of the stack at 5000 K, held it at 3200 K for 4.5 ps, cooled it to 1400 K in 9 ps and then to 100 K, and relaxed it. r²SCAN in VASP at 420 eV (PAW, Γ point, dipole correction) then relaxed it for up to 12 steps, towards 0.12 eV/Å. Atoms tagged 0 stayed where the potentials put them, and those tagged 2 moved as one body. A threshold shift is the vacuum step of a blank, which is the same stack with a layer of HfO₂, less this stack's. The learned potential is poor for open 4f shells, so it melted Lu in place of Yb, and only the DFT relaxation tells the two apart. There Yb is trivalent, with its 4f electrons held in the core, so their levels are left out of the gap. Our DFT code has no PAW file of Eu, Gd or Yb with 4f in the core, so VASP calculated these cells. The undoped ones are our DFT code's.", "check_against_measurements": "This method missed its check: for six elements, differences between mean shifts were 0.32 V off, where 0.25 was allowed and predicting no change gives 0.44. That supports a large change's direction, and not its size. The other quantities are unchecked. No measured shift was compared for U. No measured shift was compared for Yb.", "limits": "There is no silicon channel, gate metal or fixed charge, and the layer was put at the interface by hand. The potentials have no explicit long-range electrostatics. PET-MAD's energies favour large dipoles more than r²SCAN's do, so it probably exaggerates differences between layers. The slab's free faces can set its gap. The melt's height is fixed by an assumed volume for each oxide, which the added thickness mostly repeats.", "note": "This is one small glass. Its step scatters from glass to glass by 0.6 to 1.2 V, depending on the layer, so only the mean of many is a prediction. A state's shares are of its weight inside VASP's PAW spheres, and another division would give other shares.", "zero_of_the_shifts": "The blank only adds HfO₂ to HfO₂, which should shift nothing, yet its vacuum step lies 0.26 ± 0.05 V from that of the stack with no layer, for an unknown cause. So the zero of these shifts is unsure by about that much, and those from the blank were mostly more negative than the measured ones. This layer's mean shift is negative from the blank and positive from the stack with no layer, so the calculation doesn't show which way it moves a threshold.", "threshold_shift_of_all_cells_V": {"mean": -0.079, "standard_error": 0.065, "cells": 127, "mean_from_the_stack_with_no_layer": 0.186}, "r2SCAN": {"vacuum_step_hafnia_less_silica_eV": -1.334, "slab_gap_eV": 1.647, "highest_filled_state_shares": {"O": 0.86, "Si": 0.0, "Hf": 0.01, "Yb": 0.0, "U": 0.13}, "lowest_empty_state_shares": {"O": 0.01, "Si": 0.0, "Hf": 0.0, "Yb": 0.0, "U": 0.99}, "threshold_shift_V": -0.25, "largest_force_left_eV_per_angstrom": 0.152, "dopants": {"U": {"effective_coordination_number": 4.32, "oxygen_bond_angstrom": 1.994, "share_of_its_oxygens_on_Si": 0.17, "share_of_its_oxygens_on_Hf": 0.46}, "Yb": {"effective_coordination_number": 6.14, "oxygen_bond_angstrom": 2.228, "share_of_its_oxygens_on_Si": 0.23, "share_of_its_oxygens_on_Hf": 0.77}}, "Si_O_Si_bridges": 42, "oxygens_on_one_Si": 12, "O_O_bonds": 0}, "structure_from_the_learned_potentials": {"cell_angstrom": [10.5, 10.5, 30.0], "elements": "O O Si O O O O Si O O O Si O O O Si O Si Si O O O O O O O Si O Si Si O O O Si O O Si O Si O Si O O O O Si O O Si O Si O O O O Si O O Si O O Si Si O O Si Si O Si Si O O O Hf O Hf O Hf Hf Hf Hf Hf O O O O O Hf O O O O O O O Hf O Hf O Hf O Hf O O Hf O Hf O Hf O O O Hf O O O O Hf O O O O O Hf O Hf Hf O O O Hf O Hf O O O O Hf O Hf O O O O O Yb O O O O U O O O O U U O O O O O O U O U O O O Yb U O O", "tags": "01110110011110011111010011011001010100000110011000001100011110110000110111122212122222121112121122212221112212111122212212121121121111112222212111111111111111111111111111111", "positions_angstrom": [[8.967, 6.445, 8.219], [5.914, 2.837, 13.609], [0.083, 3.461, 10.998], [5.077, 6.447, 10.004], [9.405, 0.626, 8.105], [9.089, 7.619, 12.613], [9.606, 4.672, 10.414], [9.169, 3.607, 6.35], [5.308, 5.463, 5.391], [4.252, 6.689, 12.621], [5.93, 0.198, 13.701], [5.552, 9.617, 12.483], [7.673, 7.17, 20.496], [7.286, 8.563, 7.982], [1.901, 3.538, 7.632], [9.22, 1.112, 11.882], [7.247, 0.746, 9.277], [2.027, 4.354, 8.991], [8.705, 10.442, 9.367], [2.913, 9.523, 9.822], [4.008, 9.13, 7.471], [3.599, 4.686, 9.111], [6.119, 5.39, 7.824], [0.86, 5.498, 8.892], [1.463, 8.704, 11.952], [3.935, 9.473, 12.393], [3.455, 10.267, 8.467], [4.78, 4.356, 11.693], [2.645, 9.754, 11.412], [6.698, 5.622, 6.272], [3.082, 10.198, 5.309], [8.906, 10.309, 10.988], [2.336, 0.606, 7.643], [6.877, 1.566, 13.848], [7.866, 4.524, 5.925], [10.23, 0.61, 13.036], [9.377, 0.523, 6.478], [7.292, 7.122, 5.916], [1.704, 3.716, 6.029], [3.676, 7.601, 5.176], [1.979, 0.696, 6.048], [2.035, 0.702, 11.666], [6.783, 5.998, 12.044], [3.804, 6.419, 7.356], [4.608, 0.813, 8.99], [3.874, 8.237, 20.2], [5.919, 10.002, 10.968], [8.884, 2.026, 6.025], [8.414, 7.812, 8.893], [9.402, 3.874, 7.935], [4.685, 5.792, 8.547], [0.396, 0.261, 5.9], [1.512, 3.442, 10.21], [0.985, 8.441, 17.168], [2.661, 4.949, 5.466], [9.754, 5.168, 8.84], [0.123, 4.007, 5.667], [9.695, 2.12, 10.71], [4.851, 2.9, 12.347], [3.786, 8.288, 15.044], [7.756, 7.56, 10.337], [7.172, 8.71, 6.348], [7.619, 7.4, 11.951], [5.474, 2.002, 11.119], [8.358, 9.813, 5.979], [4.127, 9.036, 5.855], [3.829, 6.07, 5.773], [2.122, 2.226, 5.472], [5.207, 5.898, 11.581], [5.821, 0.825, 10.066], [5.762, 9.239, 5.682], [9.472, 8.978, 9.065], [0.205, 0.707, 16.69], [7.456, 3.306, 19.427], [7.595, 1.447, 15.313], [3.901, 9.497, 23.289], [0.4, 5.616, 24.769], [2.148, 1.66, 24.393], [1.626, 1.743, 13.32], [7.397, 4.253, 23.299], [7.254, 8.554, 19.045], [2.15, 6.913, 24.397], [9.139, 5.663, 22.818], [7.401, 8.061, 24.824], [9.137, 0.412, 22.806], [0.399, 8.059, 24.82], [2.49, 7.735, 19.486], [0.399, 4.25, 23.295], [0.283, 1.804, 20.745], [5.15, 5.906, 15.759], [5.184, 1.828, 16.493], [5.652, 8.383, 23.009], [3.452, 2.424, 12.989], [2.148, 5.662, 22.814], [0.397, 7.119, 20.911], [0.491, 8.544, 19.396], [7.396, 2.808, 24.822], [7.398, 9.499, 23.29], [9.146, 3.137, 23.006], [9.219, 5.914, 20.699], [9.148, 8.383, 23.006], [0.398, 9.498, 23.291], [7.393, 0.366, 24.764], [3.856, 9.706, 20.922], [6.381, 5.392, 17.17], [0.393, 9.789, 21.122], [9.145, 1.662, 24.392], [5.647, 3.136, 23.008], [2.067, 0.762, 20.608], [5.65, 5.665, 22.816], [0.326, 3.512, 17.477], [3.878, 7.089, 21.351], [0.496, 3.41, 19.472], [9.2, 4.452, 19.362], [3.9, 0.363, 24.762], [2.15, 3.133, 23.003], [0.399, 2.806, 24.815], [9.076, 0.538, 20.573], [5.646, 0.413, 22.804], [3.899, 8.057, 24.82], [7.406, 4.57, 21.137], [2.149, 8.383, 23.005], [3.877, 1.743, 20.883], [5.65, 6.912, 24.402], [3.788, 10.025, 16.991], [3.885, 3.371, 19.463], [5.647, 1.659, 24.393], [5.642, 2.327, 19.232], [2.213, 2.206, 19.074], [0.391, 0.365, 24.762], [5.733, 0.782, 20.648], [2.099, 4.734, 19.273], [2.144, 5.995, 20.795], [7.326, 9.79, 21.082], [7.008, 9.3, 16.732], [7.932, 1.666, 12.646], [7.396, 5.616, 24.78], [9.148, 6.913, 24.402], [3.896, 2.805, 24.822], [3.899, 4.25, 23.296], [2.146, 0.41, 22.81], [3.051, 4.771, 14.358], [3.899, 5.615, 24.771], [3.898, 4.534, 21.123], [5.653, 4.852, 18.966], [5.766, 6.06, 20.743], [6.123, 10.328, 18.854], [5.254, 7.907, 19.432], [2.696, 1.731, 15.87], [1.59, 10.268, 14.469], [5.962, 0.271, 16.657], [1.707, 10.186, 18.942], [6.575, 8.401, 12.74], [9.125, 9.502, 19.15], [9.644, 8.767, 15.1], [3.441, 6.575, 14.636], [2.124, 3.705, 16.232], [7.528, 3.728, 17.306], [9.398, 5.61, 15.811], [7.475, 1.831, 20.919], [0.461, 4.584, 21.213], [0.509, 3.25, 12.53], [7.313, 6.968, 17.779], [1.944, 10.485, 16.684], [10.015, 6.907, 18.546], [10.463, 6.926, 16.438], [3.672, 3.867, 17.356], [8.885, 1.856, 18.791], [0.754, 3.097, 15.024], [9.198, 2.428, 16.668], [0.154, 8.866, 13.494], [1.115, 7.267, 14.453], [1.87, 5.809, 16.436]]}, "structure_after_r2SCAN": {"cell_angstrom": [10.5, 10.5, 30.0], "elements": "O O Si O O O O Si O O O Si O O O Si O Si Si O O O O O O O Si O Si Si O O O Si O O Si O Si O Si O O O O Si O O Si O Si O O O O Si O O Si O O Si Si O O Si Si O Si Si O O O Hf O Hf O Hf Hf Hf Hf Hf O O O O O Hf O O O O O O O Hf O Hf O Hf O Hf O O Hf O Hf O Hf O O O Hf O O O O Hf O O O O O Hf O Hf Hf O O O Hf O Hf O O O O Hf O Hf O O O O O Yb O O O O U O O O O U U O O O O O O U O U O O O Yb U O O", "tags": "01110110011110011111010011011001010100000110011000001100011110110000110111122212122222121112121122212221112212111122212212121121121111112222212111111111111111111111111111111", "positions_angstrom": [[8.967, 6.445, 8.219], [5.804, 2.882, 13.462], [0.081, 3.52, 11.0], [5.02, 6.521, 9.974], [9.405, 0.626, 8.105], [8.969, 7.626, 12.546], [9.605, 4.735, 10.427], [9.169, 3.607, 6.35], [5.308, 5.463, 5.391], [4.112, 6.731, 12.552], [5.718, 0.224, 13.723], [5.395, 9.629, 12.49], [7.512, 7.277, 20.167], [7.286, 8.563, 7.982], [1.901, 3.538, 7.632], [9.17, 1.166, 11.918], [7.301, 0.663, 9.363], [2.025, 4.351, 8.986], [8.781, 10.421, 9.392], [2.875, 9.543, 9.811], [4.008, 9.13, 7.471], [3.599, 4.684, 9.107], [6.119, 5.39, 7.824], [0.86, 5.498, 8.892], [1.384, 8.539, 11.837], [3.791, 9.459, 12.386], [3.455, 10.267, 8.467], [4.648, 4.422, 11.615], [2.511, 9.685, 11.383], [6.698, 5.622, 6.272], [3.082, 10.198, 5.309], [9.111, 10.321, 11.01], [2.336, 0.606, 7.643], [6.709, 1.585, 13.738], [7.866, 4.524, 5.925], [10.109, 0.808, 13.176], [9.377, 0.523, 6.478], [7.292, 7.122, 5.916], [1.704, 3.716, 6.029], [3.676, 7.601, 5.176], [1.979, 0.696, 6.048], [1.759, 0.556, 11.702], [6.66, 6.039, 12.028], [3.804, 6.419, 7.356], [4.608, 0.813, 8.99], [3.713, 8.351, 19.882], [5.796, 10.1, 11.024], [8.884, 2.026, 6.025], [8.414, 7.812, 8.893], [9.402, 3.874, 7.935], [4.685, 5.792, 8.547], [0.396, 0.261, 5.9], [1.469, 3.404, 10.159], [0.753, 8.535, 16.936], [2.661, 4.949, 5.466], [9.754, 5.168, 8.84], [0.123, 4.007, 5.667], [9.602, 2.233, 10.802], [4.784, 2.935, 12.158], [3.588, 8.261, 14.962], [7.681, 7.609, 10.313], [7.172, 8.71, 6.348], [7.486, 7.434, 11.911], [5.553, 2.164, 10.936], [8.358, 9.813, 5.979], [4.127, 9.036, 5.855], [3.829, 6.07, 5.773], [2.122, 2.226, 5.472], [5.096, 5.949, 11.531], [5.836, 0.859, 10.038], [5.762, 9.239, 5.682], [9.501, 8.948, 9.08], [0.025, 0.809, 16.456], [7.32, 3.404, 19.161], [7.415, 1.486, 15.198], [3.745, 9.618, 22.959], [0.244, 5.736, 24.439], [1.992, 1.781, 24.062], [1.594, 1.788, 13.268], [7.241, 4.374, 22.969], [7.101, 8.66, 18.732], [1.994, 7.033, 24.067], [8.983, 5.784, 22.487], [7.245, 8.181, 24.493], [8.981, 0.533, 22.476], [0.243, 8.179, 24.489], [2.32, 7.851, 19.18], [0.243, 4.37, 22.964], [0.147, 1.895, 20.523], [4.95, 5.932, 15.536], [4.935, 1.855, 16.264], [5.496, 8.503, 22.678], [3.4, 2.322, 12.667], [1.992, 5.783, 22.483], [0.241, 7.218, 20.592], [0.318, 8.64, 19.109], [7.241, 2.928, 24.491], [7.243, 9.619, 22.959], [8.99, 3.257, 22.675], [9.048, 6.041, 20.401], [8.992, 8.503, 22.675], [0.242, 9.618, 22.96], [7.238, 0.486, 24.433], [3.68, 9.822, 20.603], [6.311, 5.476, 16.869], [0.252, 9.888, 20.802], [8.989, 1.783, 24.061], [5.491, 3.257, 22.677], [1.909, 0.867, 20.314], [5.494, 5.785, 22.485], [0.1, 3.698, 17.286], [3.724, 7.196, 21.024], [0.295, 3.488, 19.263], [9.037, 4.562, 19.112], [3.744, 0.484, 24.432], [1.995, 3.254, 22.672], [0.243, 2.927, 24.484], [8.929, 0.646, 20.274], [5.49, 0.534, 22.473], [3.744, 8.178, 24.489], [7.229, 4.684, 20.827], [1.993, 8.504, 22.675], [3.696, 1.85, 20.55], [5.495, 7.032, 24.072], [3.592, 10.096, 16.796], [3.709, 3.47, 19.156], [5.491, 1.779, 24.062], [5.493, 2.48, 19.0], [2.012, 2.304, 18.753], [0.235, 0.486, 24.432], [5.586, 0.917, 20.35], [1.926, 4.809, 18.986], [1.992, 6.102, 20.477], [7.16, 9.914, 20.754], [6.79, 9.294, 16.482], [7.726, 1.491, 12.517], [7.24, 5.737, 24.449], [8.992, 7.034, 24.071], [3.74, 2.926, 24.491], [3.743, 4.37, 22.966], [1.99, 0.531, 22.479], [2.786, 4.695, 14.254], [3.743, 5.736, 24.441], [3.751, 4.649, 20.792], [5.502, 4.983, 18.613], [5.603, 6.168, 20.41], [6.006, 10.495, 18.528], [5.111, 8.062, 19.122], [2.38, 1.765, 15.322], [1.465, 10.072, 14.333], [5.714, 0.267, 16.375], [1.518, 10.299, 18.629], [6.471, 8.449, 12.726], [8.967, 9.599, 18.861], [9.447, 8.803, 14.897], [3.216, 6.546, 14.501], [1.824, 3.764, 16.073], [7.391, 3.782, 17.061], [9.05, 5.696, 15.596], [7.336, 1.931, 20.618], [0.304, 4.708, 20.912], [0.6, 3.36, 12.505], [7.211, 7.053, 17.493], [1.744, 10.524, 16.443], [9.818, 6.987, 18.283], [10.193, 6.999, 16.215], [3.466, 3.872, 17.062], [8.836, 2.002, 18.573], [0.355, 3.205, 14.948], [9.056, 2.554, 16.379], [-0.007, 8.91, 13.286], [0.852, 7.282, 14.268], [1.628, 5.909, 16.225]]}, "run_times": ["melt and quench of 2 cells with the learned potential PET-MAD, 64 runs (173 atoms): 2,969 to 5,810 s each on 4 vCPUs (AMD EPYC, Intel Xeon).", "r²SCAN relaxation in VASP, 127 runs (173 atoms): 1,730 to 6,597 s each on 16 vCPUs (AMD EPYC, Intel Xeon).", "HSE06 single point in VASP, 4 runs (173 atoms): 1,782 to 3,195 s each on 16 vCPUs (AMD EPYC, Intel Xeon).", "r²SCAN relaxation in VASP, with no result as it passed its time limit: 24,004 s on 16 vCPUs (Intel Xeon)."]}